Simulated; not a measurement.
{"formula": "Ta3Nb4Zn", "space_group": "P4/mmm", "property": "orbital make-up of the electronic states", "method": {"name": "r²SCAN, with Löwdin's projections of the states", "program": "our DFT code", "known_error": "In our tests on 61 crystals, our DFT code and VASP agreed within 0.05 eV on a centre and 1 point on a share nine times in ten, but another choice of orbitals often changes a share by 10 to 60% of itself, and typically moves a centre by 0.1 eV, or by 0.3 for an early metal's d and 0.7 for a metal's p."}, "notes": ["Our DFT code projects the states on free atoms' orbitals, made orthogonal by Löwdin's method, and our own script averages over energy, so counts and shares are approximate.", "A shell's centre is the mean energy of the middle 80% of its filled states, over all its element's atoms, and its marks are the means around their 10% and 90% points. Its count includes its share of the bonds, so a formally empty shell has one too.", "In our tests against measurement (in arXiv:1505.05245 and arXiv:2007.11150), r²SCAN put the d states of Zn and Cd 1.6 to 3.2 eV too high.", "Energies are from the Fermi level, and states are counted down to −17 eV. A shell may have gaps between its marks, so its centre is a mean and needn't be a level. Weight in a distant band can pull a mark far out, and the centre too.", "Densities of states are of both spins, and are converged to about 5%, except beside narrow peaks and in dips. Those at the Fermi level are averaged over about 0.1 eV, so beside a steep edge they take in its tail.", "The rest of the states lies in shells that aren't named, such as most elements' outer s, or in no orbital, as between the atoms. Most metals' empty p shells aren't projected on, so their neighbours' counts and shares take in part of that weight.", "These states are calculated without spin–orbit coupling, which would split Ta 5d."], "values": {"filled_shells": {"Ta 5d": {"electrons_per_atom": 4.0, "centre_eV": -1.67, "lower_mark_eV": -3.5, "upper_mark_eV": -0.3}, "Nb 4d": {"electrons_per_atom": 4.4, "centre_eV": -1.75, "lower_mark_eV": -3.9, "upper_mark_eV": -0.3}, "Zn 3d": {"electrons_per_atom": 9.9, "centre_eV": -7.17, "lower_mark_eV": -7.3, "upper_mark_eV": -7.0}}, "states_at_the_fermi_level_per_eV_per_atom": 1.14, "mean_states_per_eV_per_atom_in_ranges_from_the_fermi_level": {"−1.5 to 0 eV": 1.35, "−0.3 to 0 eV": 1.3, "0 to 0.3 eV": 0.87, "0 to 1.5 eV": 0.68}, "shares_at_the_fermi_level_percent": {"Nb 4d": 49, "Ta 5d": 33, "the rest": 17}, "states_at_the_fermi_level_per_eV_per_atom_of_its_element": {"Ta 5d": 1.01, "Nb 4d": 1.12, "Zn 3d": 0.027}}, "structure": {"cell": {"a": 3.336, "c": 12.57}, "sites": [["Ta", "1a", 0, 0, 0], ["Ta", "2g", 0, 0, 0.2586], ["Nb", "2h", 0.5, 0.5, 0.1309], ["Nb", "2h", 0.5, 0.5, 0.3861], ["Zn", "1b", 0, 0, 0.5]], "relaxed_in": "r²SCAN", "starting_structure": "a calculated one from the Alexandria database"}, "ground_state": {"method": "r²SCAN", "program": "our DFT code", "energy_above_hull_meV_per_atom": 36, "magnetic_order": "none"}, "notes_on_the_results": {"notes": ["Within 1.5 eV of the Fermi level the density of states, per eV and atom and averaged over about 0.1 eV, is highest (1.48) at −1.45 eV. It stays above half of that from −2.03 to +0.28 eV, which reaches beyond those 1.5 eV. Within 1.5 eV of the Fermi level it is lowest (0.40) at +0.75 eV."]}, "run_times": {"this_property": ["Our DFT code, r²SCAN single point with density of states (8 atoms, 363 k-points, 2,400-point k-mesh for the density of states): 17 s on 16 vCPUs (AMD EPYC)."]}}